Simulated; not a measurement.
{"step": "Ti(N(CH3)2)3(Cp)* → Ti(N(CH3)2)3* + (Cp)*", "covered_by": "Cl*, 16 in the cell, or 8.8 a nm²", "abbreviations": {"Cp": "cyclopentadienyl, C5H5"}, "face": "C54-TiSi₂(111)", "about": "Part of a network of reactions for the thermal atomic layer deposition of TiSi2 on itself. The slab was cut from the crystal at rev-vdW-DF2's lattice (a = 4.805, b = 8.267, c = 8.541 Å), and is 6.9 Å thick, with its lowest 42% of atoms held and Si outermost. In rev-vdW-DF2 it had the lowest surface energy of 26 endings of 9 low-index faces that aren't polar, each in its smallest cell, at chemical potentials midway between those of the film's equilibria with its two neighbouring solids. In rev-vdW-DF2's tests of this slab with Cl, CO and an adatom, a finer k-mesh than the energies' moved an energy of adsorption by up to 0.01 eV (1.1%), a wider cell (where the site was the same) by 0.006 eV (0.5%), and more held layers by 0.04 eV (3.5%), where the percentages are of those energies' mean size. The film is taken to be this form of the crystal, though it may grow in another, or be amorphous.", "method": "Plane-wave PAW DFT in our DFT code. rev-vdW-DF2 made the structures and vibrations, from starts that learned potentials proposed, and r²SCAN+rVV10, optB88-vdW and RPBE are single points on those structures. optB88-vdW is close kin to rev-vdW-DF2, so their agreement shows little. RPBE has no dispersion, so it binds large fragments too weakly, to the slab and to each other. A star marks what is adsorbed. Energies are electronic, with no zero-point energy unless they say so. PET-MAD ran with D3 dispersion. The slab is Ti32Si64, with its lowest 40 atoms held, in a cell of 1.82 nm² by 30 Å, with a dipole correction. Its k-mesh is 2×2 shifted for structures and 2×2 shifted for energies, which are extrapolated from a Gaussian smearing of 0.2 eV. Each energy had a search for lower electronic states. rev-vdW-DF2's also tested for a magnet, and the other methods have spin only where it found one. In a bond or a structure the slab's atoms are marked (s) and the layer's (l), and z is from the slab's highest atom under the layer alone. Atoms count as bonded within 1.22 times the sum of their covalent radii plus 0.1 Å, and hollows of different stacking aren't told apart. Wavenumbers are with the slab held still, so by the reduced mass the stretch of a bond to one of its atoms is too low, by up to about half where that atom is much the lighter. The layer is held still too, so the stretch of a heavy atom's bond to one of its light atoms can be several times too low. The layer's copies are spectators, and whatever the equation names is added to them. Every structure has that same count, which stay whole on the slab but are arranged anew, and its energy is taken against the layer alone, as its own search arranged it, which needn't be the lowest way. What is added can squeeze the spectators into the rest of a small cell, which can cost more than on a wide face at this coverage. Only a metal atom that is added, bare or in a complex, may bond to spectators, and not if one of its ligands is their like. Any other bond to one counts as another species, and so as another step. Whether such a layer would form, or last at a process's temperature, isn't tested here. Each reactant and product is at its lowest found, in a cell of its own with the whole layer. But Ti(N(CH3)2)3(Cp)* was sought by landing the free molecule, so a lower form may lie behind a barrier. A path may pass through such a form, and the values still count from the given one.", "the_layer_alone_in_rev-vdW-DF2": {"copies_by_their_bonds": {"Cl to 1 Si": 6, "Cl to 1 Si and 1 Ti": 6, "Cl to 2 Ti": 2, "Cl to 1 Si and 2 Ti": 2}, "it_rebuilds_the_face": "It moves atoms of the slab by up to about 1.2 Å."}, "search": "The learned potential PET-MAD began 32 scans, tried tops in 160 further arrangements of the spectators, and refined the lowest. DFT tried 1 of its lowest paths, and a lower one may exist. Moves between sites, of the spectators too, are taken to be faster than the step.", "known_errors": ["Against 15 barriers of small molecules on Ru, Rh, Ir and NiAl, derived from measurements (three are those of functionals that match molecular beams, one of them RPBE), the mean absolute error was 0.41 eV (46% of the mean size) in rev-vdW-DF2, 0.50 (55%) in r²SCAN+rVV10, 0.35 (39%) in optB88-vdW and 0.16 (18%) in RPBE. On average rev-vdW-DF2 put the 7 from the gas 0.56 eV (77%) too low, the 5 splittings on the surface 0.29 eV (31%) too low and the 3 recombinations 0.28 eV (22%) too high. In rev-vdW-DF2, 29 differences between them of over 0.2 eV (0.87 on average) were 58% off, and 86% had the right sign. So rev-vdW-DF2 missed our pass mark (0.2 eV and 25%, with differences under 50% off and 85% right in sign). RPBE met it. Trends between faces are barely tested. No measured case had a halogen, a precursor or a large ligand, or was on Mo or a silicide.", "In all 26 whole reactions that were checked against tabulated enthalpies (of metal halides, carbonyls and RuO₄), all four methods put the way from the gaseous precursor to the film too far uphill, by a mean 1.6 to 1.9 eV a molecule (47% to 57% of the mean size). Their spread doesn't show this error, and how it's shared among the steps is unknown.", "That check is of clean faces. Among spectators only two values were checked, water's binding among O on Ru and CO's barrier to burning among O on Rh (with 0.44 of a layer, against the measured 0.5), and the mean absolute error was 0.18 eV (20% of the mean size) in rev-vdW-DF2, 0.33 (37%) in r²SCAN+rVV10, 0.18 (21%) in optB88-vdW and 0.27 (30%) in RPBE. These are too few for a pass.", "A lower arrangement may exist. A fragment that is no step's reactant has seldom had such a start.", "Of 161 random states and tops on covered faces, a search twice as long from another seed found one lower by over 0.1 eV for 29 (18%), by 1.12 eV at most, and only a higher one for 25. It found one for 1 of the 2 that had none.", "In 14 random cases with no spin in the narrower cells, VASP's r²SCAN+rVV10 gave the saddles' heights over their two ends within 0.008 eV of this program's on average (1.0% of their mean size), and 0.04 eV at worst."], "outcome": "The top is a saddle that was converged on DFT's forces, with a negative curvature along its mode. DFT relaxations from its two sides gave the structures before and after it. Those could stop at 0.05 eV/Å, so either may be a shelf and no true minimum.", "top_above_the_reactants_eV": {"covered": {"rev-vdW-DF2": 1.74, "r²SCAN+rVV10": 1.73, "optB88-vdW": 1.62, "RPBE": 1.96, "range": "0.34 eV, 19% of their mean size (0.12 eV without RPBE)"}, "clean": {"rev-vdW-DF2": 1.17, "r²SCAN+rVV10": 1.27, "optB88-vdW": 1.17, "RPBE": 1.32}}, "top_above_the_free_molecule_eV": {"covered": {"rev-vdW-DF2": 0.97, "r²SCAN+rVV10": 0.95, "optB88-vdW": 0.58, "RPBE": 2.33, "range": "1.75 eV, 145% of their mean size (0.39 eV without RPBE)", "signs": "agree"}, "clean": {"rev-vdW-DF2": -0.07, "r²SCAN+rVV10": -0.09, "optB88-vdW": -0.21, "RPBE": 1.8}}, "rates": {"about": "By transition-state theory, at kT/h over the highest in free energy of the top and the two sides, with no tunnelling, diffusion or count of equivalent paths. Where two fragments meet, a constant is per site, and is to be multiplied by both coverages. The adsorbate's atoms vibrate harmonically on a rigid slab, with imaginary modes and those under 50 cm⁻¹ raised to that, which understates the entropy of what is loosely bound. They leave out the layer's own vibrations and the entropy of its arrangements. The products apart have no energy here, so no rise to them is counted.", "°C": [200, 300, 400], "forward": {"rev-vdW-DF2_zero_point_change_to_the_top_eV": -0.08, "rev-vdW-DF2_prefactor_over_the_top_at_300_°C_per_s": "1.3e+13", "log10_rate_constant_per_s": {"rev-vdW-DF2": [-4.6, -1.4, 0.8], "r²SCAN+rVV10": [-4.5, -1.3, 0.9], "optB88-vdW": [-3.3, -0.3, 1.7], "RPBE": [-6.9, -3.3, -0.8], "range": [3.6, 3.0, 2.5], "range_without_RPBE": [1.3, 1.1, 0.9]}}, "from_the_gas": {"about": "Of an ideal gas that is trapped at every collision, and then either leaves or takes this step, on 15 sites a nm². It assumes a free way to where the path begins, which may be a ready hole in the layer, so the real chance may be orders of magnitude lower.", "collisions_per_site_and_s_at_10_Pa": [5200.0, 4700.0, 4300.0], "log10_chance_per_collision_if_the_way_in_is_free": {"rev-vdW-DF2": [-15.8, -13.9, -12.4], "r²SCAN+rVV10": [-15.6, -13.7, -12.3], "optB88-vdW": [-11.7, -10.4, -9.5], "RPBE": [-30.2, -25.7, -22.6], "range": [18.5, 15.3, 13.1], "range_without_RPBE": [4.1, 3.5, 2.9]}}}, "in_rev-vdW-DF2": {"apart": {"Ti(N(CH3)2)3(Cp)*": "it lies clear of the slab"}, "along_the_path": {"before": {"eV_against_the_top_on_the_structures_mesh": -1.75, "parting_Ti1–C35_Å": 2.42, "bonded": "it lies clear of the slab"}, "top": {"eV_against_the_top_on_the_structures_mesh": 0.0, "parting_Ti1–C35_Å": 3.12, "bonded": "it lies clear of the slab; Ti to a spectator's Cl"}, "after": {"eV_against_the_top_on_the_structures_mesh": -0.12, "parting_Ti1–C35_Å": 4.2, "bonded": "it lies clear of the slab; Ti to a spectator's Cl"}}, "at_the_top": {"bonds_to_the_slab_Å": "none, and the nearest contact is 3.63 Å", "own_bonds_Å": {"Ti1–N6": 1.89, "C2–N6": 1.46, "N6–C7": 1.46, "Ti1–N15": 1.92, "C11–N15": 1.46, "N15–C16": 1.44, "Ti1–N24": 1.9, "C20–N24": 1.45, "N24–C25": 1.46, "C29–C31": 1.42, "C31–C33": 1.39, "C33–C35": 1.46, "C29–C37": 1.44, "C35–C37": 1.38}, "bader_charge_e": 0.7, "bader_charges_e": {"Ti1": 1.94, "C2": 0.31, "N6": -1.1, "C7": 0.33, "C11": 0.33, "N15": -1.08, "C16": 0.35, "C20": 0.34, "N24": -1.1, "C25": 0.33, "C29": -0.05, "C31": -0.05, "C33": -0.06, "C35": -0.11, "C37": -0.05}, "work_function_eV": {"the_layer_alone": 5.49, "with_it": 4.41}, "moment_of_the_cell_μB": 0.87, "wavenumbers_cm-1": "44i 29 35 52 55 66 69 92 95 106 107 115 116 125 127 146 152 155 175 182 188 196 201 213 216 232 245 304 309 318 335 350 354 532 542 558 560 584 629 683 690 781 811 846 855 926 934 938 947 967 1027 1032 1034 1038 1041 1046 1050 1051 1088 1098 1099 1119 1125 1126 1147 1208 1226 1233 1233 1251 1343 1377 1381 1385 1388 1400 1406 1409 1411 1418 1422 1426 1428 1430 1433 1434 1441 1451 1451 1455 1468 2845 2870 2876 2877 2881 2884 2897 2908 2913 2919 2940 2952 2984 3001 3028 3034 3060 3062 3098 3107 3123 3129 3141", "to_the_nearest_spectators_Å": ["Ti1–Cl(l) 2.44", "H21–Cl(l) 2.66", "H3–Cl(l) 2.75"], "structure_Å": "Ti1 0.00 0.00 4.27; C2 -0.06 2.92 4.07; H3 -0.04 3.49 3.13; H4 0.36 3.58 4.86; H5 -1.10 2.70 4.32; N6 0.74 1.71 3.95; C7 2.13 2.01 3.64; H8 2.19 2.56 2.68; H9 2.58 2.66 4.41; H10 2.71 1.09 3.54; C11 -1.14 -1.38 6.53; H12 -2.22 -1.50 6.76; H13 -0.86 -2.17 5.82; H14 -0.57 -1.53 7.46; N15 -0.89 -0.06 5.98; C16 -1.33 1.01 6.84; H17 -0.95 1.98 6.49; H18 -2.44 1.06 6.86; H19 -0.97 0.85 7.87; C20 1.95 -2.36 4.06; H21 1.30 -2.68 3.24; H22 2.99 -2.30 3.68; H23 1.93 -3.14 4.85; N24 1.52 -1.08 4.61; C25 2.33 -0.68 5.75; H26 3.39 -0.57 5.45; H27 1.99 0.28 6.16; H28 2.29 -1.44 6.56; C29 -4.44 1.23 5.42; H30 -5.10 1.72 6.14; C31 -4.32 -0.17 5.22; H32 -4.86 -0.94 5.76; C33 -3.40 -0.36 4.19; H34 -3.13 -1.32 3.75; C35 -2.93 0.95 3.74; H36 -2.31 1.13 2.86; C37 -3.57 1.91 4.50; H38 -3.49 2.99 4.39; Cl(l) -0.73 -1.11 2.22; Cl(l) 1.33 -4.01 0.95; Cl(l) 0.62 5.34 1.20"}}, "notes": ["Ti(N(CH3)2)3(Cp)* is bound differently on the clean face (N to 1 Si), so the two faces' values are of unlike states.", "In RPBE the reactant lies above the free molecule at this structure, so barriers and rates from that state mean little there."], "doubts": ["Some of these results are doubtful; see the notes after them."], "notes_on_the_results": {"doubts": ["Ti(N(CH3)2)3(Cp)*, with the layer, moves an atom of the slab by about 1.81 Å, so it doesn't simply lie on the face as that was cut.", "In rev-vdW-DF2 1 of 4 starts of Ti(N(CH3)2)3(Cp)* didn't stay as they were. The lowest of those moved an atom of the surface by 1.9 Å, 0.11 eV above the given state.", "The top, with the layer, moves an atom of the slab by about 1.81 Å, so it doesn't simply lie on the face as that was cut.", "The top is taken against the reactant's rearranged layer too."]}, "run_times": ["a search for a fragment's layers with the learned potential PET-MAD (128 atoms): 3,250 s on 16 vCPUs (AMD EPYC).", "anneals by molecular dynamics, and relaxations with a learned potential, and not DFT (112 atoms): 88 s on one shared H100.", "relaxations with a learned potential, and not DFT (112 atoms): 1 s on one shared H100.", "rev-vdW-DF2 relaxation of a slab in our DFT code, 5 runs (112 atoms): 82 to 225 s each on 16 vCPUs (AMD EPYC, Intel Xeon).", "rev-vdW-DF2 single point on a slab in our DFT code, with a search for lower electronic states, 6 runs (112 to 150 atoms): 41 to 699 s each on 16 vCPUs (AMD EPYC, Intel Xeon).", "a search for a fragment's poses with the learned potential PET-MAD (134 atoms): 1,696 s on 16 vCPUs (AMD EPYC).", "a search for a step's saddles with the learned potential PET-MAD, 2 runs (134 to 150 atoms): 4,069 to 7,071 s each on 16 vCPUs (AMD EPYC).", "a search for a fragment's poses among spectators with the learned potential PET-MAD (150 atoms): 2,071 s on 16 vCPUs (AMD EPYC).", "rev-vdW-DF2 search for a saddle and its ends in our DFT code, with the learned potential PET-MAD choosing the steps (150 atoms): 3,043 s on 16 vCPUs (AMD EPYC).", "r²SCAN+rVV10 single point on a slab in our DFT code, with a search for lower electronic states, 3 runs (112 to 150 atoms): 117 to 1,426 s each on 16 vCPUs (AMD EPYC, Intel Xeon).", "optB88-vdW single point on a slab in our DFT code, with a search for lower electronic states, 3 runs (112 to 150 atoms): 35 to 418 s each on 16 vCPUs (AMD EPYC, Intel Xeon).", "RPBE single point on a slab in our DFT code, with a search for lower electronic states, 3 runs (112 to 150 atoms): 34 to 266 s each on 16 vCPUs (AMD EPYC, Intel Xeon).", "rev-vdW-DF2 force constants of an adsorbate by finite differences in our DFT code, 7 runs (150 atoms): 1,720 to 3,195 s each on 16 vCPUs (AMD EPYC, Intel Xeon)."]}